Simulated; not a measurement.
{"property": "formation energy and charge levels of a defect in a 2D semiconductor or insulator", "host": "monolayer h-BN (honeycomb)", "formula": "BN", "defect": "P on a site of B beside an adatom of H", "symbol": "P_B–H_ad", "series": ["Atoms on a site of B, beside an adatom of H, in monolayer h-BN, with what is put in changing", "Monolayers with P on the site of a cation beside H as an adatom, with the host changing"], "method": "Plane-wave PAW DFT in our DFT code, on a free-standing monolayer that repeats only in its plane, with no symmetry and no vibrations. r²SCAN+rVV10 made 99 rough relaxations in a cell of 50 sites at one k-point, from different sites, remade bonds, random moves and net spins, and from the lowest neutral shapes among 120 relaxations in a learned potential. The search had no starts from the learned potential PET-MAD. In 3,051 other cases its starts gave a neutral form over 0.1 eV (4% of a typical gap) below the other first starts' in 1.0%, and such a form of another defect in 2.4%. That test covered only neutral states. r²SCAN+rVV10 relaxed the lowest few at each charge in the main cell of 162 sites at Γ, and HSE06, which has no dispersion here, relaxed the lowest few of those, and each charge's shape at the next. r²SCAN+rVV10 also tried HSE06's lowest. rev-vdW-DF2 relaxed only r²SCAN+rVV10's lowest, or failing that HSE06's. Each of these three functionals has its own lattice, which is held. Forces were brought under 0.025 eV/Å. The charges from −2 to +2 were tried. The screened hybrid is a single point on HSE06's structure. It is r²SCAN with a share of exact exchange that follows the sheet's calculated screening, from 18% at short range to 100% at long range. Spin–orbit coupling is only in the values that name it, which are single points with any moment along the normal. Each listed charge's lowest state in the main cell was tested by our DFT code's search for lower electronic states. A charged cell is corrected to a lone defect by our own form of the dielectric-slab correction (after Komsa and others, Phys. Rev. X 4, 031044), with r²SCAN+rVV10's static polarisabilities and the far atoms' potentials. VASP 6.6.1 repeated r²SCAN+rVV10's structures as single points.", "lab_check_and_known_error": "This kind missed its lab check for levels, sites and ionisation energies, and passed it for the type of doping. The levels were measured by tunnelling in Mo and W dichalcogenides on substrates, while these sheets are free, and are themselves uncertain by 0.1 to 0.35 eV. With spin–orbit shifts added, HSE06's one-electron levels missed 21 measured depths by 0.30 eV on average (14% of the gap, against a mark of 10%), mostly by being shallower, and ordered 87% of clearly different pairs rightly. Its charge transition levels missed 12 by 0.29 eV (15%), the screened hybrid's by 0.27 (14%), and both ordered only 55% rightly. HSE06 had the measured type of doping in 24 of 26 cases, and the site, shape or spin in 10 of 14, some of them measured on thicker crystals, and two hosts' ionisation energies missed by 3% on average. Before doubtful measurements were set aside those were 25 of 29, 10 of 15 and, for three hosts, 6%. No formation energy was checked against a measurement. In r²SCAN+rVV10, and mostly in Mo and W dichalcogenides, a cell about twice as large moved formation energies and levels by 0.02 eV on average (under 1% of the mean energy or gap), though a shallow carrier's can move by 0.2. In that functional VASP repeated 49 formation energies to 0.02 eV on average (0.7% of their mean size), and 99 levels to under 0.01 eV (0.3% of the gap). In 59 cases from across this kind, a search with three times the starts found an HSE06 state that was over 0.1 eV lower (4% of a typical gap) at 10 of 195 charges, by up to 0.85 eV, though at none in a Mo or W dichalcogenide.", "definitions": "A defect counts as named while its guests stay near their sites and no other atom leaves its own by most of a bond. Other defects of the same atoms, such as swaps, weren't searched in full. Charge transition levels are thermodynamic, between the lowest shapes and spins found at each charge, and include the weakly screened energy of charging a sheet in vacuum. Of the band gaps, only the screened hybrid's and G₀W₀'s have that energy too, so a level just beyond another method's edge (a negative depth) can be inside a free sheet's gap. The screened hybrid's depths can be a few tenths of an eV too large, as its gap is mostly wider than G₀W₀'s and lacks spin–orbit coupling. A substrate or a dielectric would narrow the gap, and make donors and acceptors shallower. A carrier spreads over the cell if its mean weight on the outer half of the atoms is over 60% of that on all. A charge that is only such a carrier isn't counted, and a method that doesn't hold a charge has no value for its levels. A defect that is positive at mid-gap acts as a donor, and one that is negative as an acceptor, while a neutral one may still be a deep trap. There two charges are given where a level lies within 0.1 eV, and a neutral defect's spread carrier counts as given up. The screening length is 2π times the in-plane polarisability. One-electron levels are Kohn–Sham eigenvalues above that method's valence band, aligned by the far atoms with no charge correction. They're among the ten bands on either side of the last filled one, less those that spread over the cell. Without spin or spin–orbit coupling each holds two electrons. HSE06's solid reservoirs have r²SCAN+rVV10's cells, which are scaled to its own minimum unless they hold layers, chains or molecules. In a limit that is rich in one of the host's elements, the monolayer sets the other's, and no further compound is considered. A method in which the monolayer is unstable against its elements has no such limits. Heights count from the bent sheet, and nearest atoms are in Å from the defect's middle, with z along the normal. Moments are Hirshfeld's. A small v is a vacancy.", "notes": ["The bottom of this sheet's conduction band is a weakly bound state near the vacuum level, so depths from it are less sure.", "At the charge +2, r²SCAN+rVV10 didn't hold a further hole at the defect.", "At the charge -2, r²SCAN+rVV10 didn't hold a further electron at the defect."], "host_values": {"lattice_constants_Å": {"HSE06": [2.495], "r²SCAN+rVV10": [2.499], "rev-vdW-DF2": [2.509]}, "bonds_in_HSE06_Å": {"B–N": [1.44]}, "band_gap_eV": {"HSE06": 5.67, "screened hybrid": 7.72, "r²SCAN+rVV10": 5.21, "rev-vdW-DF2": 4.36, "r²SCAN+rVV10 with spin–orbit coupling": 5.21, "G₀W₀ from r²SCAN, on HSE06's structure": 7.34}, "valence_band_from_the_vacuum_eV": {"HSE06": -6.57, "screened hybrid": -7.85, "r²SCAN+rVV10": -6.04, "rev-vdW-DF2": -5.97, "r²SCAN+rVV10 with spin–orbit coupling": -6.04}, "static_screening_length_in_r²SCAN+rVV10_Å": 8.6, "formation_energy_eV_per_formula_unit": {"HSE06": -2.67, "r²SCAN+rVV10": -2.69, "rev-vdW-DF2": -2.55}}, "formation_energy_when_neutral_eV": {"caution": "Some of these results are doubtful; see the notes after them.", "from black P, H₂ gas and α-B": {"HSE06": 4.34, "r²SCAN+rVV10": 4.27, "rev-vdW-DF2": 4.35, "r²SCAN+rVV10 in VASP": 4.28}, "on the two limits": "They are lower bounds, since a guest's own compounds with the host's elements may form first, which can raise them by several eV.", "B-rich, with P from black P and H from H₂ gas": {"HSE06": 4.34, "r²SCAN+rVV10": 4.27, "rev-vdW-DF2": 4.35}, "N-rich, with P from black P and H from H₂ gas": {"HSE06": 1.67, "r²SCAN+rVV10": 1.59, "rev-vdW-DF2": 1.8}, "notes_on_the_results": {"caution": ["The defect bends or strains the whole cell, so its energies depend on the cell's size, and a substrate would change them."]}}, "energy_to_part_it_into_its_two_neutral_defects_eV": {"HSE06": 0.91, "r²SCAN+rVV10": 1.0, "rev-vdW-DF2": 0.96}, "charge_with_the_Fermi_level_at_mid_gap": {"HSE06": "+1", "screened hybrid": "+1", "r²SCAN+rVV10": "+1", "rev-vdW-DF2": "+1"}, "charges_stable_within_the_gap": {"HSE06": [1, 0, -1], "screened hybrid": [1, 0, -1]}, "charge_transition_levels": [{"transition": "(+1/0)", "from_the_vacuum_eV": {"HSE06": -3.09, "screened hybrid": -3.15, "r²SCAN+rVV10": -3.17, "rev-vdW-DF2": -3.43, "r²SCAN+rVV10 with spin–orbit coupling": -3.17, "r²SCAN+rVV10 in VASP": -3.16}, "above_the_valence_band_eV": {"HSE06": 3.48, "screened hybrid": 4.7, "r²SCAN+rVV10": 2.87, "rev-vdW-DF2": 2.54, "r²SCAN+rVV10 with spin–orbit coupling": 2.87}, "below_the_conduction_band_eV": {"HSE06": 2.19, "screened hybrid": 3.02, "r²SCAN+rVV10": 2.34, "rev-vdW-DF2": 1.82, "r²SCAN+rVV10 with spin–orbit coupling": 2.34}}, {"transition": "(0/-1)", "from_the_vacuum_eV": {"HSE06": -2.77, "screened hybrid": -2.75, "r²SCAN+rVV10": -2.75, "rev-vdW-DF2": -3.16, "r²SCAN+rVV10 with spin–orbit coupling": -2.75, "r²SCAN+rVV10 in VASP": -2.72}, "above_the_valence_band_eV": {"HSE06": 3.8, "screened hybrid": 5.1, "r²SCAN+rVV10": 3.29, "rev-vdW-DF2": 2.81, "r²SCAN+rVV10 with spin–orbit coupling": 3.29}, "below_the_conduction_band_eV": {"HSE06": 1.87, "screened hybrid": 2.62, "r²SCAN+rVV10": 1.91, "rev-vdW-DF2": 1.55, "r²SCAN+rVV10 with spin–orbit coupling": 1.91}}], "agreement_of_the_methods": "HSE06, r²SCAN+rVV10 and rev-vdW-DF2 agree on the sign of the formation energy from the elements, and span 0.08 eV, or 2% of the largest. HSE06, screened hybrid, r²SCAN+rVV10 and rev-vdW-DF2 agree on its charge at mid-gap. From the vacuum, the 4 functionals' (+1/0) levels span 0.34 eV, or 6% of HSE06's gap. From the vacuum, the 4 functionals' (0/-1) levels span 0.41 eV, or 7% of HSE06's gap.", "states": [{"charge": 1, "method": "HSE06", "net_spin_μB": 0, "structure": "One P lies 0.63 Å along the normal from a site of B, with 1 H at 1.41 Å and 3 N at 1.61 Å. One H lies 2.03 Å along the normal from a site of B, with 1 P at 1.41 Å. The sheet bends by 0.5 Å across the cell. The P and the H are 1.41 Å apart.", "Bader_charges_e": ["P +3.49", "H -0.53"], "one_electron_levels_in_the_gap_eV": {"HSE06": ["5.12 (×2): empty, 52% on B, 27% on N, 12% on H, 10% on P", "5.47 (×2): empty, 55% on B, 29% on N, 13% on H"], "r²SCAN+rVV10 with spin–orbit coupling": ["4.38 (×4): empty", "4.71 (×2): empty", "4.98 (×2): empty", "5.14 (×6): empty"]}, "charge_correction_eV": 0.91, "nearest_atoms": ["P 0.00 0.00 1.08", "H 0.00 0.00 2.49", "N 0.00 1.53 0.57", "N 1.32 -0.76 0.57", "N -1.32 -0.77 0.57", "B -1.29 2.21 0.40", "B 1.27 -2.22 0.40", "B 2.55 0.01 0.40", "B 1.28 2.21 0.40", "B -1.27 -2.22 0.40", "B -2.56 0.01 0.40", "N 2.51 1.45 0.39", "N 0.00 -2.90 0.39", "N -2.51 1.45 0.40"]}, {"charge": 0, "method": "HSE06", "net_spin_μB": 1, "structure": "One P lies 0.92 Å along the normal and 0.05 Å sideways from a site of B, with 1 H at 1.49 Å and 3 N at 1.68 (×2) and 1.77 Å. One H lies 2.06 Å along the normal and 1.03 Å sideways from a site of B, with 1 P at 1.49 Å. The sheet bends by 0.6 Å across the cell. The P and the H are 1.50 Å apart.", "largest_moments_μB": ["P 0.49", "H 0.18", "N 0.15"], "Bader_charges_e": ["P +2.55", "H -0.40"], "one_electron_levels_in_the_gap_eV": {"HSE06": ["2.29: up, filled, 39% on P, 26% on H, 26% on N, 10% on B", "4.75: down, empty, 35% on P, 24% on H, 23% on N, 18% on B"], "r²SCAN+rVV10 with spin–orbit coupling": ["2.12: filled", "3.98: empty", "4.99: empty"]}, "nearest_atoms": ["P 0.00 0.31 1.44", "H 0.00 -0.67 2.57", "N 0.00 1.85 0.57", "N 1.33 -0.40 0.69", "N -1.33 -0.40 0.69", "B -1.25 2.53 0.40", "B 1.25 2.53 0.40", "B 2.53 0.36 0.45", "B -2.53 0.36 0.45", "B 1.27 -1.82 0.49", "B -1.27 -1.82 0.49", "N 0.00 -2.53 0.47", "N 2.50 1.80 0.42", "N -2.50 1.80 0.42"], "next_states_found": [{"higher_by_eV": {"HSE06": 0.09}, "net_spin_μB": 1, "structure": "One P lies 1.36 Å along the normal and 0.10 Å sideways from a site of B, with 2 N at 1.72 Å. From it, that site's other neighbours are 1 N at 2.75 Å. One H lies 0.84 Å along the normal and 0.57 Å sideways from a site of B, with 1 N at 1.01 Å. The sheet bends by 0.6 Å across the cell. The P and the H are 2.46 Å apart."}, {"higher_by_eV": {"HSE06": 0.81}, "net_spin_μB": 1, "structure": "One P lies 0.67 Å along the normal and 0.10 Å sideways from a site of B, with 3 N at 1.59, 1.63 and 1.65 Å. One H lies 1.63 Å from the sheet's middle plane, in line with a site of B along the normal, with 1 B at 1.23 Å. The sheet bends by 0.4 Å across the cell. The P and the H are 3.32 Å apart."}]}, {"charge": -1, "method": "HSE06", "net_spin_μB": 0, "structure": "One P lies 0.94 Å along the normal and 0.12 Å sideways from a site of B, with 3 N at 1.66 and 1.73 (×2) Å. One H lies 1.63 Å from the sheet's middle plane, with 1 B at 1.24 Å. The sheet bends by 0.5 Å across the cell. The P and the H are 3.51 Å apart.", "Bader_charges_e": ["P +2.15", "H -0.66"], "one_electron_levels_in_the_gap_eV": {"HSE06": ["0.47: filled, 82% on N, 15% on B", "0.66: filled, 80% on N, 16% on B", "1.35: filled, 58% on N, 16% on H, 14% on B, 12% on P", "2.11: filled, 46% on N, 29% on P, 14% on H, 12% on B"], "r²SCAN+rVV10 with spin–orbit coupling": ["0.50 (×2): filled", "0.71 (×2): filled", "1.32 (×2): filled", "2.05 (×2): filled"]}, "charge_correction_eV": 0.94, "nearest_atoms": ["P 0.65 0.02 1.23", "H -1.42 -0.04 -1.61", "B -1.66 0.01 -0.40", "N -0.53 -0.75 0.35", "N 0.75 1.53 0.42", "N 2.07 -0.74 0.58", "N -1.71 1.48 0.03", "N -2.99 -0.71 -0.13", "B -0.49 -2.15 0.23", "B 2.00 2.20 0.33", "B 3.27 0.01 0.41", "B -0.51 2.20 0.18", "B 2.02 -2.16 0.40", "N 3.26 1.46 0.40", "N 0.77 -2.88 0.37"], "next_states_found": [{"higher_by_eV": {"HSE06": 0.64}, "net_spin_μB": 0, "structure": "One P lies 1.21 Å along the normal and 0.13 Å sideways from a site of B, with 1 H at 1.50 Å and 3 N at 1.74 (×2) and 2.11 Å. One H lies 2.00 Å along the normal and 1.39 Å sideways from a site of B, with 1 P at 1.50 Å. The sheet bends by 0.7 Å across the cell. The P and the H are 1.50 Å apart."}]}], "lowest_neutral_shapes_of_the_search": [{"method": "r²SCAN+rVV10, roughly, in the small cell", "above_the_lowest_eV": 0.0, "net_spin_μB": 1, "structure": "One P lies 0.92 Å along the normal and 0.06 Å sideways from a site of B, with 1 H at 1.49 Å and 3 N at 1.68 (×2) and 1.77 Å. One H lies 2.05 Å along the normal and 1.04 Å sideways from a site of B, with 1 P at 1.49 Å. The sheet bends by 0.3 Å across the cell. The P and the H are 1.50 Å apart."}, {"method": "r²SCAN+rVV10, roughly, in the small cell", "above_the_lowest_eV": 0.1, "net_spin_μB": 1, "structure": "One P lies 1.36 Å along the normal and 0.12 Å sideways from a site of B, with 2 N at 1.73 Å. From it, that site's other neighbours are 1 N at 2.75 Å. One H lies 0.85 Å along the normal and 0.59 Å sideways from a site of B, with 1 N at 1.01 Å. The sheet bends by 0.5 Å across the cell. The P and the H are 2.47 Å apart."}, {"method": "r²SCAN+rVV10, roughly, in the small cell", "above_the_lowest_eV": 0.72, "net_spin_μB": 1, "structure": "One P lies 0.69 Å along the normal and 0.08 Å sideways from a site of B, with 3 N at 1.59 and 1.65 (×2) Å. One H lies 1.61 Å from the sheet's middle plane, leaning from its nearest atom, with 1 B at 1.24 Å. The sheet bends by 0.3 Å across the cell. The P and the H are 3.29 Å apart."}, {"method": "r²SCAN+rVV10, roughly, in the small cell", "above_the_lowest_eV": 0.97, "net_spin_μB": 1, "structure": "One P lies 0.92 Å along the normal from a site of B, with 3 N at 1.71 Å. One H lies 2.29 Å along the normal and 0.12 Å sideways from a site of B, with 1 P at 3.21 Å. No covalent bond's length joins the H to the sheet. The sheet bends by 0.3 Å across the cell. The P and the H are 3.21 Å apart."}], "run_times": ["r²SCAN+rVV10 single point in our DFT code (50 atoms): 9 s on 4 vCPUs (AMD EPYC).", "r²SCAN+rVV10 rough relaxations of the search, up to eight in turn, in our DFT code, 16 runs (51 atoms): 84 to 3,810 s each on 4 vCPUs (AMD EPYC 9755).", "relaxations with a learned potential, and not DFT (51 atoms): 3 s on one shared H100.", "r²SCAN+rVV10 single point in our DFT code, 5 runs (162 to 163 atoms): 28 to 126 s each on 16 vCPUs (AMD EPYC, AMD EPYC 9755).", "r²SCAN+rVV10 relaxation in our DFT code, 8 runs (163 atoms): 174 to 1,138 s each on 16 vCPUs (AMD EPYC 9755, Intel Xeon 6975P-C).", "HSE06 single point in our DFT code (162 atoms): 16 s on one H200.", "HSE06 relaxation in our DFT code, 8 runs (163 atoms): 14 to 55 s each on one H100.", "HSE06 search for a lower electronic state in our DFT code, 4 runs (163 atoms): 31 to 67 s each on one H100.", "r²SCAN+rVV10 search for a lower electronic state in our DFT code, 3 runs (163 atoms): 202 to 264 s each on 16 vCPUs (AMD EPYC 9755).", "screened hybrid single point in our DFT code (162 atoms): 33 s on one H200.", "screened hybrid single point with a search for a lower electronic state in our DFT code, 3 runs (163 atoms): 42 to 108 s each on one H100.", "rev-vdW-DF2 single point in our DFT code (162 atoms): 27 s on 16 vCPUs (AMD EPYC).", "rev-vdW-DF2 relaxation with a search for a lower electronic state in our DFT code, 3 runs (163 atoms): 128 to 392 s each on 16 vCPUs (AMD EPYC 9755).", "r²SCAN+rVV10 spin–orbit single point in our DFT code (162 atoms): 14 s on one H200.", "r²SCAN+rVV10 spin–orbit single point with a search for a lower electronic state in our DFT code, 3 runs (163 atoms): 12 to 44 s each on one H100."]}